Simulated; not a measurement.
{"formula": "Ba3CrN3", "space_group": "P6_3/m", "property": "Seebeck coefficient against doping and temperature", "of": {"carriers": "holes"}, "method": {"name": "Boltzmann equation at a constant relaxation time, on r²SCAN's bands with spin–orbit coupling", "program": "The DFT code and BoltzTraP2 26.3.1", "known_error": "In our tests on six undoped semimetals at 300 K, it had the wrong sign in four, and missed the measured coefficients by 9 to 177 μV/K. In later tests with the DFT code on ScAs and WSi₂, whose bands overlap by over 1 eV, it had the right signs, and missed their small coefficients by up to 7 μV/K. Our only test on a doped crystal whose bands overlap by over 0.1 eV in r²SCAN was Cu₃SbSe₄, which is really a semiconductor, and there it missed measured coefficients by up to 340 μV/K."}, "notes": ["BoltzTraP2 interpolated the bands from 437 k-points that symmetry leaves distinct, and misses further points near the edges by about 6 meV.", "Each mass is that of one parabolic band with as many holes and the same conductivity or Seebeck coefficient. Those are of the holes alone, and count the undoped crystal's own among them. The Seebeck mass is null where no such band was found.", "While one sign of carrier conducts, the coefficient depends on how the relaxation time changes with energy, and not on its length. The second set of values has scattering in proportion to the density of states, which in doped crystals missed measurements by more, nearly always falling short, and sometimes had the wrong sign. Among undoped semimetals it had the measured sign in CoSi, NbP, NbAs, TaAs and ScAs, but on r²SCAN's bands not in Fe₂VAl.", "Doping only moves the Fermi level in the static crystal's bands, which is crude at 10²¹ per cm³. Phonon drag and polarons are left out, and whether the crystal can be so doped or so heated isn't calculated."], "caution": "Some of these results are doubtful; see the notes after them.", "values": {"net_doping_per_cm3": [1e+18, 1e+19, 1e+20, 1e+21], "seebeck_coefficient_microvolt_per_K": {"300 K": [-14, -14, -13, -15], "600 K": [-21, -21, -21, -27], "900 K": [-29, -29, -30, -39]}, "seebeck_coefficient_with_scattering_by_density_of_states_microvolt_per_K": {"300 K": [-19, -19, -20, -28], "600 K": [-38, -38, -38, -55], "900 K": [-51, -51, -53, -74]}, "seebeck_coefficient_by_axis_microvolt_per_K": {"a": {"300 K": [-24, -25, -27, -3], "600 K": [-41, -41, -42, 22], "900 K": [-44, -44, -42, 25]}, "c": {"300 K": [-13, -13, -12, -15], "600 K": [-20, -20, -20, -30], "900 K": [-28, -28, -29, -43]}}, "conductivity_over_relaxation_time_1e18_per_ohm_m_s": {"300 K": [29, 29, 28, 24], "600 K": [30, 29, 29, 23], "900 K": [30, 30, 29, 23]}, "conductivity_over_relaxation_time_by_axis_1e18_per_ohm_m_s": {"a": {"300 K": [2.6, 2.6, 2.4, 1.4], "600 K": [2.6, 2.6, 2.5, 1.8], "900 K": [2.8, 2.8, 2.7, 2.3]}, "c": {"300 K": [82, 82, 79, 69], "600 K": [83, 83, 81, 66], "900 K": [84, 84, 82, 66]}}, "undoped_seebeck_coefficient_microvolt_per_K": {"300 K": -14, "600 K": -21, "900 K": -29}, "undoped_seebeck_coefficient_with_scattering_by_density_of_states_microvolt_per_K": {"300 K": -19, "600 K": -38, "900 K": -51}, "undoped_seebeck_coefficient_by_axis_microvolt_per_K": {"a": {"300 K": -24, "600 K": -41, "900 K": -44}, "c": {"300 K": -13, "600 K": -20, "900 K": -28}}, "undoped_conductivity_over_relaxation_time_1e18_per_ohm_m_s": {"300 K": 29, "600 K": 30, "900 K": 30}, "undoped_conductivity_over_relaxation_time_by_axis_1e18_per_ohm_m_s": {"a": {"300 K": 2.6, "600 K": 2.6, "900 K": 2.8}, "c": {"300 K": 82, "600 K": 83, "900 K": 84}}, "undoped_carriers_of_each_sign_per_cm3": {"300 K": 1.4e+20, "600 K": 2.2e+20, "900 K": 3.1e+20}, "fermi_level_below_the_valence_band_top_eV": {"300 K": [0.26, 0.26, 0.28, 0.44], "600 K": [0.25, 0.26, 0.27, 0.42], "900 K": [0.25, 0.25, 0.26, 0.41]}, "conductivity_mass_in_electron_masses": {"300 K": [0.3, 0.3, 0.33, 1.2], "600 K": [0.45, 0.45, 0.49, 1.3], "900 K": [0.67, 0.68, 0.73, 1.5]}, "seebeck_mass_in_electron_masses": {"300 K": [0.68, 0.69, 0.73, null], "600 K": [0.54, 0.54, 0.53, null], "900 K": [0.48, 0.48, 0.47, 0.084]}, "overlap_of_these_bands_eV": 0.3}, "structure": {"cell": {"a": 8.345, "c": 5.44}, "sites": [["Ba", "6h", 0.3616, 0.0794, 0.25], ["Cr", "2c", "1/3", "2/3", 0.25], ["N", "6h", 0.1354, 0.6801, 0.25]], "relaxed_in": "r²SCAN", "starting_structure": "a calculated one from the Materials Project"}, "ground_state": {"method": "r²SCAN", "program": "dft", "energy_above_hull_meV_per_atom": 0, "magnetic_order": "none"}, "notes_on_the_results": {"notes": ["The undoped crystal's own electrons and holes change the coefficient by 10 μV/K or more up to 10²⁰ per cm³ at 300 K, up to 10²¹ at 600 K and up to 10²¹ at 900 K, and the second set's often at heavier doping and lower temperature too. Those values, of which some even have their sign reversed, hang on the overlap, and on giving electrons and holes the same relaxation time. r²SCAN can close a real gap. HSE06 gives these bands no gap.", "The bands have an overlap of 0.30 eV, against an overlap of 0.31 eV without spin–orbit coupling. A narrow gap or an overlap can change much with the method, and these results with it.", "Within 0.3 eV of their top, the valence bands have maxima at A (one valley). Valleys with a barrier of under 15 meV between them count as one.", "If the real crystal has a gap, even HSE06 may leave it too narrow or closed, since the structure was relaxed without one, which can move the bonds that set it.", "The undoped values hang on the overlap, and the coefficient above all on the assumption that electrons and holes have the same relaxation time.", "The values without an axis are for grains of all orientations side by side. It can conduct under 5% as well in the plane of a and b as it does at best, so the coefficient there is of little use, and a few carriers of the other sign can set it.", "No doping that was calculated gives the coefficient the carriers' own sign, so they have no power factor.", "The remaining notes are on the crystal's structure and ground state.", "The ground state's bands, in r²SCAN, touch or overlap only slightly, and that functional can close a real gap."]}, "run_times": {"this_property": ["r²SCAN+SOC single point with band energies, 4 runs (14 atoms, 200 k-points): from 24 s (bands at 20 k-points) to 1.7 min (bands at 250 k-points) on 16 vCPUs (AMD EPYC), summing to 3.6 min.", "BoltzTraP2, band interpolation and Boltzmann transport (14 atoms, 12 bands, 437 irreducible k-points): 13 s on 4 vCPUs (Intel Xeon).", "BoltzTraP2, band interpolation and search for valleys (14 atoms, 12 bands, 437 irreducible k-points): 9 s on 4 vCPUs (Intel Xeon).", "Together these used 59 vCPU-minutes."]}}